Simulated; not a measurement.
{"formula": "Zr2Co", "space_group": "Cmcm", "property": "Bader charges", "method": {"name": "r²SCAN, with Bader's analysis of the density", "program": "our DFT code", "known_error": "In our tests on over 100 crystals, our DFT code's and VASP's mean charges of an element differed by 0.01 e in the median, and by about 0.3 e at most, in perchlorates, where our DFT code's match a calculation with all the electrons."}, "notes": ["Sites are numbered by element in the order of the structure's list, and are given only where an element's atoms differ by 0.05 e or more.", "A Bader charge is not an oxidation state: in a salt it's usually smaller, and in an alloy it also counts how the atoms share the space.", "Our own script averages the atoms' charges, and gives any maximum of the density on a bond between two like atoms of a non-metal or metalloid to those atoms.", "Electrons between the atoms, as in an electride, count as an atom's unless the density has a maximum there.", "The remaining notes are on the crystal's structure and ground state.", "r²SCAN puts the magnetic metals Cr, Fe and Co too low in energy beside many of their compounds, so one that has been made can seem unstable, most of all where that element is among its competing phases."], "caution": "The crystal's structure or ground state is in some doubt; see the notes after the results.", "structure": {"cell": {"a": 3.331, "b": 10.927, "c": 6.217}, "sites": [["Zr", "4a", 0, 0, 0], ["Zr", "4c", 0, 0.2875, 0.25], ["Co", "4c", 0, 0.6149, 0.25]], "relaxed_in": "r²SCAN", "starting_structure": "a calculated one from the Alexandria database"}, "values": {"mean_charges_e": {"Zr": 0.99, "Co": -1.99}, "charges_of_unlike_sites_e": {"Zr1": 0.92, "Zr2": 1.07}, "mean_basin_volumes_Å3": {"Zr": 17.4, "Co": 21.8}}, "ground_state": {"method": "r²SCAN", "program": "our DFT code", "energy_above_hull_meV_per_atom": 66, "magnetic_order": "none"}, "notes_on_the_results": {"notes": ["The remaining notes are on the crystal's structure and ground state.", "Another structure of this formula, a measured one (COD 1524514) in space group I4/mcm, lies 14 meV per atom below the crystal."]}, "run_times": {"this_property": ["Our DFT code, r²SCAN single point with Bader charges (6 atoms, 750 k-points): 51 s on 4 vCPUs (Intel Xeon)."]}}